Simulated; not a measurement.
{"formula": "Sr3PdAu3", "space_group": "C2/m", "property": "orbital make-up of the electronic states", "method": {"name": "r²SCAN, with Löwdin's projections of the states", "program": "our DFT code", "known_error": "In our tests on 61 crystals, our DFT code and VASP agreed within 0.05 eV on a centre and 1 point on a share nine times in ten, but another choice of orbitals often changes a share by 10 to 60% of itself, and typically moves a centre by 0.1 eV, or by 0.3 for an early metal's d and 0.7 for a metal's p."}, "notes": ["Our DFT code projects the states on free atoms' orbitals, made orthogonal by Löwdin's method, and our own script averages over energy, so counts and shares are approximate.", "A shell's centre is the mean energy of the middle 80% of its filled states, over all its element's atoms, and its marks are the means around their 10% and 90% points. Its count includes its share of the bonds, so a formally empty shell has one too.", "Energies are from the Fermi level, and states are counted down to −12 eV. A shell may have gaps between its marks, so its centre is a mean and needn't be a level. Weight in a distant band can pull a mark far out, and the centre too.", "Densities of states are of both spins, and are converged to about 5%, except beside narrow peaks and in dips. Those at the Fermi level are averaged over about 0.1 eV, so beside a steep edge they take in its tail.", "The empty d shell of Sr is projected on for the shares, and not for the counts.", "The d shell of Sr is wide enough to take in part of the neighbours' states, so its weight at the Fermi level can be too high.", "These states are calculated without spin–orbit coupling, which would split Au 5d."], "caution": "Some of these results are doubtful; see the notes after them.", "structure": {"cell": {"a": 11.466, "b": 4.394, "c": 16.303, "beta": 110.31}, "sites": [["Sr", "4i", 0.0707, 0, 0.403], ["Sr", "4i", 0.1003, 0, 0.9223], ["Sr", "4i", 0.2565, 0, 0.2331], ["Pd", "4i", 0.2502, 0, 0.6315], ["Au", "4i", 0.38, 0, 0.4427], ["Au", "4i", 0.3846, 0, 0.9237], ["Au", "4i", 0.4638, 0, 0.7717]], "relaxed_in": "r²SCAN", "starting_structure": "a calculated one from the Alexandria database"}, "values": {"filled_shells": {"Pd 4d": {"electrons_per_atom": 9.7, "centre_eV": -2.45, "lower_mark_eV": -4.5, "upper_mark_eV": -1.7}, "Au 5d": {"electrons_per_atom": 9.8, "centre_eV": -4.62, "lower_mark_eV": -5.4, "upper_mark_eV": -3.5}}, "states_at_the_fermi_level_per_eV_per_atom": 0.37, "mean_states_per_eV_per_atom_in_ranges_from_the_fermi_level": {"−1.5 to 0 eV": 0.31, "−0.3 to 0 eV": 0.37, "0 to 0.3 eV": 0.46, "0 to 1.5 eV": 0.61}, "shares_at_the_fermi_level_percent": {"Sr 4d": 49, "Pd 4d": 6, "Au 5d": 5, "the rest": 41}, "states_at_the_fermi_level_per_eV_per_atom_of_its_element": {"Sr 4d": 0.42, "Pd 4d": 0.15, "Au 5d": 0.042}}, "ground_state": {"method": "r²SCAN", "program": "our DFT code", "energy_above_hull_meV_per_atom": 14, "magnetic_order": "none"}, "notes_on_the_results": {"notes": ["Within 1.5 eV of the Fermi level the density of states, per eV and atom and averaged over about 0.1 eV, is highest (0.80) at +1.35 eV. Within 1.5 eV of the Fermi level it is lowest (0.19) at −1.25 eV.", "The rest of the states lies in shells that aren't named, such as most elements' outer s, or in no orbital, as between the atoms. At the Fermi level it is so large that the named shells are a poor description. Most metals' empty p shells aren't projected on, so their neighbours' counts and shares take in part of that weight."]}, "run_times": {"this_property": ["Our DFT code, r²SCAN single point with density of states, 2 runs (14 atoms, 9×9×9 k-mesh, 16×16×16 k-mesh for the density of states): 4.9 to 5.4 min each on 16 vCPUs (AMD EPYC).", "Of these, the runs added for the analysis of the shells (methods run: r²SCAN) used 86 vCPU-minutes.", "Of these, the runs added for the analysis of the Fermi level (methods run: r²SCAN) used 79 vCPU-minutes.", "A calculation may also rest on runs that weren't added for it."]}}